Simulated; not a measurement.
{"formula": "La2HfO5", "space_group": "C2/c", "property": "effective masses", "method": {"name": "r²SCAN without spin–orbit coupling or phonons, as the bare bands' conductivity masses, averaged over each edge's carriers at 300 K", "program": "The DFT code and BoltzTraP2 26.3.1", "known_error": "In our tests against HSE06 with spin–orbit coupling, r²SCAN's mean masses were 8% off for the electrons of 12 semiconductors and 13% off for the holes of nine, which were mostly too light."}, "notes": ["A carrier's mass is the harmonic mean over directions.", "The distance to the next band is the least at one k-point, among the states within 0.1 eV of the edge.", "Coordinates of k are in the reciprocal axes of the conventional cell.", "The remaining notes are on the crystal's structure and ground state.", "The gap in r²SCAN is typically 20 to 30% too narrow, by our tests."], "caution": "The crystal's structure or ground state is in some doubt; see the notes after the results.", "values": {"electron_mass_mₑ": 0.88, "electron_masses_by_direction_mₑ": {"at 5° from the normal to the bc plane": 0.56, "along b": 0.96, "at 5° from c": 1.7}, "electron_density_of_states_mass_mₑ": 0.93, "effective_density_of_conduction_states_at_300_K_per_cm3": 2.3e+19, "conduction_bottom_at": "Γ", "distance_to_the_next_conduction_band_eV": 0.61, "hole_mass_mₑ": 2.7, "hole_masses_by_direction_mₑ": {"along [10−1]": 1.4, "along b": 3.4, "at 23° from [101]": 10}, "hole_density_of_states_mass_mₑ": 6.5, "effective_density_of_valence_states_at_300_K_per_cm3": 4.2e+20, "valence_top_at": "near k = (0.26, 0, 0.33)", "distance_to_the_next_valence_band_eV": 0.0}, "structure": {"cell": {"a": 11.718, "b": 5.624, "c": 7.889, "beta": 110.5}, "sites": [["La", "8f", 0.1712, 0.4739, 0.3325], ["Hf", "4a", 0, 0, 0], ["O", "4e", 0, 0.1319, 0.25], ["O", "8f", 0.1367, 0.2475, 0.0347], ["O", "8f", 0.1473, 0.2409, 0.6031]], "relaxed_in": "r²SCAN", "starting_structure": "a calculated one from the Alexandria database"}, "ground_state": {"method": "r²SCAN", "program": "dft", "energy_above_hull_meV_per_atom": 49, "magnetic_order": "none"}, "notes_on_the_results": {"notes": ["The remaining notes are on the crystal's structure and ground state.", "Another structure of this formula, one from the Materials Project in space group Pnma, lies 22 meV per atom below the crystal."]}, "run_times": {"this_property": ["r²SCAN single point with band energies, 5 runs (16 atoms, 45 k-points): from 13 s (bands at 72 k-points) to 27 s (bands at 320 k-points) on 16 vCPUs (AMD EPYC), summing to 1.7 min.", "r²SCAN single point with band energies, 2 runs (16 atoms, 45 k-points): 10 s (bands at 1 k-point) and 15 s (bands at 33 k-points) on 4 vCPUs (AMD EPYC).", "BoltzTraP2, band interpolation and Boltzmann transport (16 atoms, 8 bands, 615 irreducible k-points): 40 s on 4 vCPUs (AMD EPYC).", "Together these used 32 vCPU-minutes."]}}